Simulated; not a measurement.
{"series": "Knocking Mg, kicked with any ligands of its own, off bare MgO(100), along the normal, after a modification (1 in the cell, or 0.7 per nm²)", "what_changes": "the modifier, and with it the site", "about": "These values are gathered from the members' own records, and the series may have further members that aren't given here. A pair of members is compared in the methods that have both. The methods disagree on it if two put it in opposite orders, each by more than any stated margin, and it's otherwise too close to tell if one is within that margin. Signs are counted likewise. A percentage is null where the mean size is within the margin. Agreement between methods doesn't show that they're right.", "quantities": [{"quantity": "the least kick that takes it off, in eV", "methods_and_checks": ["Molecular dynamics in r²SCAN in VASP, on few k-points, with each threshold found to within 3%. Where surfaces are compared, each has one site, chosen for its few bonds to the host, and beside a foreign atom if any is. It needn't be the easiest site. A group's atoms all get the same velocity, and the threshold for a recoil of just one of them could be quite different. A sample was searched again in other functionals. Three thresholds in r²SCAN were checked against electron-beam damage. A threshold's largest part is the energy to free an atom, which was checked by 24 elements' cohesive energies, without zero-point or spin–orbit terms. In r²SCAN those are a mean of 0.36 eV (6%) off, and the differences between elements 0.51 eV (25%), of which 94% have the right sign. The three thresholds meet the marks that were set beforehand, and those differences miss theirs, of 20%. Neither check has a surface of this sort, so it's unchecked."], "members": [{"member": "O replaced by 2 Cl: Mg from atom 65, with 5 bonds to Cl and O", "r²SCAN": 12.2}, {"member": "O replaced by 2 F: Mg from atom 68, with 6 bonds to F and O", "note": "MgF leaves. Its own record lists doubts.", "r²SCAN": 11.6}]}, {"quantity": "the frozen removal energy, in eV", "methods_and_checks": ["In VASP, on few k-points. The energy to take the kicked atoms far away with every atom frozen, theirs and the slab's, as single points on the r²SCAN structure. The slab and the free atoms are each neutral, and each the lowest that a few starting spins led to. The other methods start from r²SCAN's electronic states, and only rVV10 has long-range dispersion. Nothing relaxes, so it's more than a desorption energy. It can't be measured."], "members": [{"member": "O replaced by 2 Cl: Mg from atom 65, with 5 bonds to Cl and O", "r²SCAN": 10.42, "r²SCAN+rVV10": 10.56, "PBEsol": 9.91, "RPBE": 8.8, "HSE06": 10.59}, {"member": "O replaced by 2 F: Mg from atom 68, with 6 bonds to F and O", "note": "Its own record lists doubts.", "r²SCAN": 11.32, "r²SCAN+rVV10": 11.46, "PBEsol": 10.79, "RPBE": 9.66, "HSE06": 11.42}], "agreement": {"margin": 0.1, "all methods": {"on_each_member's_sign": {"agree": 2, "disagree": 0}, "on_each_pair's_order": {"agree": 1, "disagree": 0}}, "r²SCAN+rVV10 against r²SCAN": {"on_each_member's_sign": {"agree": 2, "disagree": 0}, "on_each_pair's_order": {"agree": 1, "disagree": 0}, "mean_difference": 0.14, "mean_absolute_difference_as_percent_of_the_mean_size": 1.3, "mean_absolute_difference_in_changes_between_members_as_percent_of_their_mean_size": 0.0}, "PBEsol against r²SCAN": {"on_each_member's_sign": {"agree": 2, "disagree": 0}, "on_each_pair's_order": {"agree": 1, "disagree": 0}, "mean_difference": -0.52, "mean_absolute_difference_as_percent_of_the_mean_size": 4.8, "mean_absolute_difference_in_changes_between_members_as_percent_of_their_mean_size": 2.2}, "RPBE against r²SCAN": {"on_each_member's_sign": {"agree": 2, "disagree": 0}, "on_each_pair's_order": {"agree": 1, "disagree": 0}, "mean_difference": -1.64, "mean_absolute_difference_as_percent_of_the_mean_size": 15.1, "mean_absolute_difference_in_changes_between_members_as_percent_of_their_mean_size": 4.4}, "HSE06 against r²SCAN": {"on_each_member's_sign": {"agree": 2, "disagree": 0}, "on_each_pair's_order": {"agree": 1, "disagree": 0}, "mean_difference": 0.135, "mean_absolute_difference_as_percent_of_the_mean_size": 1.2, "mean_absolute_difference_in_changes_between_members_as_percent_of_their_mean_size": 7.8}}}]}